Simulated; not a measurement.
{"formula": "SrFeSi", "space_group": "P4/nmm", "property": "relaxed structure and formation energy", "method": {"name": "r²SCAN+rVV10", "program": "dft", "known_error": "On layered crystals in our tests, it missed measured formation enthalpies by 0.08 eV per atom and volumes by 1.9% on average. Its competing phases and elements may have used any of our builds. Put on one zero, their energies agreed within 0.13 meV per atom in nine of ten, but about one magnetic run in fifty ended in another state."}, "notes": ["A learned potential took the relaxation's first steps, and DFT finished it. No distortion of lower symmetry was looked for, except any that an order of spins or orbitals brings, so the crystal may be unstable against one.", "The hull is built from a list of measured and predicted phases of these elements, in the same method. Most of those were relaxed by a learned potential and then loosely by DFT, which in a few left the potential's cell as it was.", "In our tests the cohesive energies of 22 transition metals missed by 0.4 eV per atom on average, and a compound carries its elements' errors in proportion.", "The states at the Fermi level are averaged over about 0.1 eV.", "r²SCAN puts the magnetic metals Cr, Fe and Co too low in energy beside many of their compounds, so one that has been made can seem unstable, most of all where that element is among its competing phases. In our tests, the formation energies of CoSb, Co₂P, Zr₂Co, HfCo₂, FeGe, FeSi and Cr₃Si lay about 0.1 to 0.2 eV per atom above measured ones, but those of Pt's alloys with Cr or Fe (CrPt₃, FePt, FePt₃ and Fe₃Pt) lay about as far below.", "r²SCAN+rVV10 can give a metal moments that are too large, or that the real one lacks, and can choose the wrong order."], "caution": "Some of these results are doubtful; see the notes after them.", "values": {"formation_energy_eV_per_atom": -0.26, "energy_above_hull_meV_per_atom": 130, "cohesive_energy_eV_per_atom": 4.15, "band_gap_eV": 0.0, "states_at_fermi_level_per_eV_per_atom": 0.38, "unenhanced_sommerfeld_coefficient_mJ_per_K2_per_mol_of_atoms": 0.89, "density_g_per_cm3": 3.95, "volume_Å3_per_atom": 24.01, "magnetic_order": "antiferromagnetic", "kind_of_order_is_decided_in_this_method": true, "net_moment_μB_per_formula_unit": 0.0, "dimensions_of_bonding": 2, "is_polar": false, "nearest_neighbours_Å": {"Fe–Si": 2.37, "Sr–Si": 3.18}, "neighbours": {"Sr": "4 Si at 3.18 Å, 4 Fe at 3.40 Å and 4 Sr at 3.98 Å", "Fe": "4 Si at 2.37 Å, 4 Fe at 2.81 Å and 4 Sr at 3.40 Å", "Si": "4 Fe at 2.37 Å and 4 Sr at 3.18 Å"}, "shortest_distances_of_other_pairs_Å": {"Si–Si": 3.81}, "lowest_mixture_of_other_formulas": [{"formula": "SrSi", "space_group": "Cmcm", "share_of_atoms": 0.462, "formation_energy_eV_per_atom": -0.568, "structure_is_from": "the Materials Project"}, {"formula": "Fe13Si2", "space_group": "C2/m", "share_of_atoms": 0.385, "formation_energy_eV_per_atom": -0.141, "structure_is_by_analogy": true}, {"formula": "Sr2Si", "space_group": "Pnma", "share_of_atoms": 0.154, "formation_energy_eV_per_atom": -0.48, "structure_is_from": "the Materials Project"}], "energy_above_that_mixture_meV_per_atom": 130}, "structure": {"origin_choice": 2, "cell": {"a": 3.978, "c": 9.107}, "sites": [["Sr", "2c", 0.25, 0.25, 0.3034], ["Fe", "2a", 0.75, 0.25, 0], ["Si", "2c", 0.25, 0.25, 0.8592]], "relaxed_in": "r²SCAN+rVV10", "before_relaxation": {"source": "a calculated one from the Alexandria database", "space_group": "P4/nmm", "origin_choice": 2, "cell": {"a": 4.067, "c": 8.601}, "sites": [["Sr", "2c", 0.25, 0.25, 0.2918], ["Fe", "2a", 0.75, 0.25, 0], ["Si", "2c", 0.25, 0.25, 0.883]]}}, "notes_on_the_results": {"notes": ["The strongest bonds, judged by their lengths, form layers, and the shortest contact between those is Sr–Sr at 4.55 Å.", "The formation energy is relative to fcc Sr (ferromagnetic in r²SCAN+rVV10, unlike the real metal; the moments lower that metal by about 8 meV per Sr atom), ferromagnetic bcc Fe and diamond Si.", "Another structure of this formula, one from Alexandria in space group P4/nmm too, with much the same sites, lies 7 meV per atom above the crystal.", "In its magnetic order, a distortion strains the crystal by up to 1.9% and shifts atoms by up to 0.09 Å, which is averaged out in the structure that is given."]}, "run_times": {"relaxation_and_ground_state": ["The learned potential PET-OMat, first guess at the structure, which DFT may not use (6 atoms): 8 s on 4 vCPUs (AMD EPYC).", "r²SCAN+rVV10 single point, 11 runs (6 atoms): from 8 s (294 k-points, light settings) to 19 s (294 k-points, spin-polarised, light settings) on 4 vCPUs, summing to 2.7 min.", "r²SCAN+rVV10 single point, 13 runs (spin-polarised, light settings): from 6 s (12 atoms, 147 k-points) to 39 s (24 atoms, 96 k-points) on 16 vCPUs, summing to 3.0 min.", "r²SCAN+rVV10 relaxation, 11 runs (spin-polarised): from 11 s (6 atoms, 256 k-points, 6 steps) to 1.9 min (24 atoms, 64 k-points, 8 steps) on 16 vCPUs, summing to 6.4 min.", "r²SCAN+rVV10 relaxation, 2 runs (6 atoms): 18 s (294 k-points, 5 steps) and 27 s (256 k-points, 8 steps) on 4 vCPUs (Intel Xeon).", "r²SCAN+rVV10 single point with band energies (24 atoms, 256 k-points, bands at 86 k-points, spin-polarised): 74 s on 16 vCPUs (AMD EPYC).", "Together these used 3.1 vCPU-hours."]}}